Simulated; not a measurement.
{"film": "amorphous SiBCN with 8% H", "guest": "Ti", "method": "Plane-wave PAW DFT in our DFT code, at Γ, in fixed periodic cells with one added atom of the guest. Many starts were proposed by a learned potential, and r²SCAN found every structure here, with a cutoff of 330 eV, coarse grids and a held total spin. Energies are single points at those structures, with a free spin and the program's search for lower electronic states, in r²SCAN, r²SCAN+rVV10 and PBEsol at 570 eV, and in HSE06 and DD-PBE0 at 510 eV. (The cutoffs are smooth, and the program's warnings quote their upper ends, 10% higher.) Another method may prefer another site, spin or path than r²SCAN's. DD-PBE0 is PBE0 with 1/ε∞ of exact exchange, here 0.27. A full shell with a wide gap was tested for a magnetic state only in r²SCAN. There is no spin–orbit coupling, and no thermal or zero-point term. A cell's highest filled and lowest empty Kohn–Sham levels are given where they lie at the guest, shifted for its images, which can put them outside the gap.", "cells": "The film is modelled by 5 periodic cells, with no surface, which were chosen from 12 for a low energy and a wide gap. Each was built from chosen groups, with no dangling bond, by Wooten, Winer and Weaire's bond switching on our own rough springs, at a chosen 2.3 g/cm³, so its chemistry is assumed, and a deposited film has more defects. The learned potential PET-MAD-S 1.6 then relaxed each, with or without a brief anneal, and kept whichever of 20 or more local disturbances lowered it, and r²SCAN+rVV10 relaxed it to zero stress. This record uses 3 of them. Once relaxed, the first has a threefold Si, a twofold B and two threefold C, and the second a twofold N.", "check_against_measurements": "We found no measured energy of solution or charge level to check these against. Ten ions' bonds in silica, two silicate glasses and As₂Se₃ were a mean of 3.7% from those in X-ray absorption, and mostly too long, which missed our mark of 3%. The measured ions have compensating charges nearby, which these lack, and six are in a glass of another composition.", "known_errors": "Cells scatter by a median 0.14 eV, and in 10 trials another seed's first search moved the stablest energy by a mean of 0.15 eV (each about 6% of a typical one), and at worst by 0.65 eV. In cells four times as large, 9 energies at charge +1 moved by a mean of 0.02 eV (about 1%), 16 at +2 by 0.10 eV (2%), and 10 at higher charges by 0.25 eV (5%), and at worst by 0.53 eV. About a tenth of charged sites have a potential that is centred away from the guest, and can be further off. VASP's r²SCAN, at the same structures, differed from 21 energies of solution by a mean of 0.04 eV (1.5%). A search twice as hard found a site over 0.1 eV lower for 16 of 81 charges, and ended that much higher for 3. Real films have rarer and deeper sites, and other defects, than a few small cells do, and their density may differ.", "film_alone": {"atoms_in_a_cell": {"Si": 28, "B": 24, "N": 54, "C": 8, "H": 10}, "density_g_per_cm3": 2.4, "r²SCAN_permittivity_at_Γ_as_a_median_of_three_cells": {"static": 6.78, "optical": 3.76}, "gap_at_Γ_eV": {"r²SCAN": 2.57, "r²SCAN+rVV10": 2.55, "PBEsol": 2.1, "HSE06": 3.32, "DD-PBE0": 4.23}, "flaws_summed_over_these_cells": {"Si with 3 bonds": 1, "Si with 5 bonds": 1, "B with 2 bonds": 1, "N with 4 bonds": 4, "C with 3 bonds": 2, "N with 2 bonds": 1, "B with 4 bonds": 2}}, "definitions": "An energy of solution is that of moving one atom from its own crystal (hcp Ti, relaxed in each semilocal method on a dense mesh), or from the vacuum, to the lowest site found in a cell. Any electrons go to or from the middle of that method's gap. A real contact sets another Fermi level, and each eV higher adds the charge × 1 eV, so a negative energy needn't mean that the metal dissolves. A charge is the whole cell's, and needn't be the guest's oxidation state. Its images are corrected by Kumagai and Oba's scheme. Charges from 0 to +4 were tried. A learned potential relaxed over 100 starts in a cell, in its voids and its bonds, and at each charge r²SCAN relaxed the lowest few and some others. The guest replaces no atom, so a slow reaction with the film could end lower. A charge has values only if r²SCAN leaves no loose electron, hole or spin in the film in at least half of the cells, though the film's own bonds may take up or give a pair of electrons. A level under 0 or over the gap lies in a band. Two of the film's atoms count as bonded up to 0.33 Å over their covalent radii's sum, unless both are Si, Ge, B or P and they share two or more N, O or C neighbours. A bond is listed as broken or made only if their distance also changes by over 0.5 Å, and a metal's contacts with metals, Si or Ge aren't listed.", "stablest_charge_at_mid-gap": {"r²SCAN": "0", "r²SCAN+rVV10": "0", "PBEsol": "0", "HSE06": "0", "DD-PBE0": "0"}, "its_mean_energy_of_solution_eV": {"from_its_crystal": {"r²SCAN": -3.08, "r²SCAN+rVV10": -3.18, "PBEsol": -2.64}, "from_the_free_atom": {"r²SCAN": -7.73, "r²SCAN+rVV10": -8.06, "PBEsol": -8.47, "HSE06": -7.24, "DD-PBE0": -7.19}}, "references'_moments_μB": {"the_free_atom": {"r²SCAN": 4.0, "r²SCAN+rVV10": 4.0, "PBEsol": 4.0, "HSE06": 2.0, "DD-PBE0": 2.0}}, "mean_charge_levels_over_the_valence_edge_eV": {"r²SCAN": {"+4/+2": -0.73, "+2/+1": 0.21, "+1/0": 0.76}, "r²SCAN+rVV10": {"+4/+2": -0.73, "+2/+1": 0.21, "+1/0": 0.75}, "PBEsol": {"+4/+2": -0.62, "+2/+1": 0.19, "+1/0": 0.5}, "HSE06": {"+4/+2": -0.1, "+2/+1": 0.47, "+1/0": 1.45}, "DD-PBE0": {"+4/+2": 0.37, "+2/+1": 0.9, "+1/0": 1.94}}, "methods_agree_on": {"the_stablest_charge": true, "the_sign_from_its_crystal": true, "the_sign_from_the_free_atom": true}, "by_charge": {"0": {"mean_from_its_crystal_eV": {"r²SCAN": -3.08, "r²SCAN+rVV10": -3.18, "PBEsol": -2.64}, "mean_from_the_free_atom_eV": {"r²SCAN": -7.73, "r²SCAN+rVV10": -8.06, "PBEsol": -8.47, "HSE06": -7.24, "DD-PBE0": -7.19}, "r²SCAN_lowest_sites": {"cell 1": {"film's_bonds_changed": {"broken": {"Si–N": 5, "Si–C": 2, "N–H": 1}, "made": {"Si–N": 3, "Si–C": 2, "Si–Si": 1, "Si–H": 1}}, "neighbours_Å": "N 1.96, N 2.01, N 2.03, N 2.14, N 2.24, C 2.37", "guest's_Bader_charge_e": 2.08, "cell's_moment_μB": 0, "highest_filled_level": {"over_the_film's_valence_edge_eV": -0.04, "share_on_the_guest": 0.05}, "lowest_empty_level": {"over_the_film's_valence_edge_eV": 1.39, "share_on_the_guest": 0.73}, "atoms_within_3.6_Å_of_the_guest_xyz": "N 0.11 -1.93 -0.28; N 0.18 1.96 0.44; N -1.12 0.48 -1.63; N 1.46 0.12 -1.56; N -1.79 -0.33 1.31; C 1.08 -0.73 1.98; Si 1.37 -1.69 -1.44; B 1.29 1.88 1.33; Si 0.18 0.77 -2.67; Si -0.57 -0.60 2.69; N 2.50 1.09 0.89; B 2.46 -0.22 1.62; B -2.27 -0.31 -1.93; H -2.41 1.90 -0.13; Si -2.51 1.30 1.21; Si 2.85 0.95 -0.82; B -0.67 2.95 1.09; Si -3.01 -1.31 0.36; B 0.18 -3.33 0.11; N -3.44 -0.28 -0.97"}, "cell 2": {"film's_bonds_changed": {"broken": {"Si–N": 3, "B–C": 1, "B–N": 2, "N–H": 1}, "made": {"Si–N": 1, "B–N": 3, "B–H": 1}}, "neighbours_Å": "N 1.97, H 2.01, N 2.02, N 2.20, Si 2.61", "guest's_Bader_charge_e": 1.83, "cell's_moment_μB": 0, "lowest_empty_level": {"over_the_film's_valence_edge_eV": 1.6, "share_on_the_guest": 0.75}, "atoms_within_3.6_Å_of_the_guest_xyz": "N 1.57 0.86 0.82; H -0.44 1.70 0.98; N -1.56 0.86 -0.95; N -0.33 -2.03 0.77; B 0.73 1.87 1.28; Si 1.93 0.21 -1.75; N 1.63 -1.47 -2.14; B 0.56 -3.11 0.33; Si -2.93 1.30 0.05; H 0.86 -1.68 -2.76; B -1.95 0.24 2.75; N -2.84 0.75 1.69; N 1.06 -0.42 3.33; N 2.05 -2.86 0.30; Si -1.98 1.57 -2.48; N 3.45 0.21 -0.83; Si 3.28 0.86 1.16"}, "cell 3": {"from_its_crystal_eV": -2.89, "film's_bonds_changed": {"broken": {"Si–N": 3, "B–C": 2}, "made": {"Si–N": 2, "Si–B": 1, "B–N": 2, "B–C": 1}}, "neighbours_Å": "N 2.23, N 2.25, N 2.42, C 2.43, N 2.52, B 2.57, N 2.66", "guest's_Bader_charge_e": 1.51, "cell's_moment_μB": 2.0, "guest's_Hirshfeld_moment_μB": 1.56, "highest_filled_level": {"over_the_film's_valence_edge_eV": 1.15, "share_on_the_guest": 0.72}}}}, "+1": {"mean_from_its_crystal_eV": {"r²SCAN+rVV10": -2.66}, "mean_from_the_free_atom_eV": {"r²SCAN": -7.2, "r²SCAN+rVV10": -7.53, "PBEsol": -7.91, "HSE06": -7.03, "DD-PBE0": -7.01}, "r²SCAN_lowest_sites": {"cell 1": {"charge_correction_in_that_eV": -0.03, "film's_bonds_changed": {"broken": {"Si–C": 3, "Si–N": 6, "B–C": 1, "N–H": 1}, "made": {"Si–N": 5, "Si–C": 2, "Si–Si": 1, "Si–H": 1, "B–N": 1, "C–N": 1}}, "cell's_moment_μB": 1.0, "guest's_Hirshfeld_moment_μB": 0.81, "highest_filled_level": {"over_the_film's_valence_edge_eV": 0.58, "share_on_the_guest": 0.67}, "lowest_empty_level": {"over_the_film's_valence_edge_eV": 1.78, "share_on_the_guest": 0.77}}, "cell 2": {"from_its_crystal_eV": -1.35, "charge_correction_in_that_eV": 0.42, "film's_bonds_changed": {"broken": {"Si–N": 2, "B–C": 1, "B–N": 2, "N–H": 1}, "made": {"Si–N": 1, "B–N": 3, "B–H": 1}}, "neighbours_Å": "N 1.98, H 2.07, N 2.13, N 2.31, N 2.31", "guest's_Bader_charge_e": 1.87, "cell's_moment_μB": 1.0, "guest's_Hirshfeld_moment_μB": 0.95, "lowest_empty_level": {"over_the_film's_valence_edge_eV": 0.88, "share_on_the_guest": 0.72}}, "cell 3": {"from_its_crystal_eV": -2.62, "charge_correction_in_that_eV": 0.38, "film's_bonds_changed": {"broken": {"Si–N": 3, "B–C": 2}, "made": {"Si–N": 2, "Si–B": 1, "B–N": 2, "B–C": 1}}, "guest's_Bader_charge_e": 1.77, "cell's_moment_μB": 1.0, "guest's_Hirshfeld_moment_μB": 0.9, "highest_filled_level": {"over_the_film's_valence_edge_eV": -0.34, "share_on_the_guest": 0.7}, "lowest_empty_level": {"over_the_film's_valence_edge_eV": 0.89, "share_on_the_guest": 0.75}}}}, "+2": {"mean_from_its_crystal_eV": {"r²SCAN+rVV10": -1.6, "PBEsol": -1.23}, "mean_from_the_free_atom_eV": {"r²SCAN": -6.12, "r²SCAN+rVV10": -6.47, "PBEsol": -7.06, "HSE06": -5.85, "DD-PBE0": -5.79}, "r²SCAN_lowest_sites": {"cell 1": {"charge_correction_in_that_eV": 0.43, "film's_bonds_changed": {"broken": {"Si–C": 3, "Si–N": 6, "B–C": 1, "N–H": 1}, "made": {"Si–N": 5, "Si–C": 2, "Si–Si": 1, "Si–H": 1, "B–N": 1, "C–N": 1}}, "neighbours_Å": "N 1.96, C 1.98, N 1.99, N 2.04", "cell's_moment_μB": 0, "lowest_empty_level": {"over_the_film's_valence_edge_eV": 0.53, "share_on_the_guest": 0.71}, "atoms_within_3.6_Å_of_the_guest_xyz": "N 0.00 -0.19 1.95; C 0.56 -1.85 -0.42; N 1.69 0.98 0.35; N -1.99 0.15 -0.39; H -2.02 -0.73 -0.92; Si 1.80 0.20 1.87; B 1.29 -1.61 -1.62; Si -0.94 -1.62 2.45; B -2.65 1.24 -1.17; B 0.00 0.86 3.06; N -2.44 -1.49 1.69; Si 2.99 1.24 -0.74; N 2.05 1.53 -2.27; Si 0.78 -3.34 0.71; N 1.96 -1.18 -2.72; Si -3.41 -0.21 1.00"}, "cell 2": {"charge_correction_in_that_eV": 1.06, "film's_bonds_changed": {"broken": {"Si–N": 2, "B–C": 1, "B–N": 2, "N–H": 1}, "made": {"Si–N": 1, "B–N": 3, "B–H": 1}}, "neighbours_Å": "N 1.98, N 2.07, H 2.21, N 2.28, N 2.39", "guest's_Bader_charge_e": 1.88, "cell's_moment_μB": 2.0, "guest's_Hirshfeld_moment_μB": 0.95, "highest_filled_level": {"over_the_film's_valence_edge_eV": -0.66, "share_on_the_guest": 0.8}, "lowest_empty_level": {"over_the_film's_valence_edge_eV": 0.54, "share_on_the_guest": 0.72}}, "cell 3": {"from_its_crystal_eV": -1.04, "charge_correction_in_that_eV": 1.2, "film's_bonds_changed": {"broken": {"Si–N": 3, "B–C": 2}, "made": {"Si–N": 2, "Si–B": 1, "B–N": 2, "B–C": 1}}, "neighbours_Å": "N 2.01, N 2.19, N 2.27, C 2.42, N 2.52, N 2.54, N 2.80", "guest's_Bader_charge_e": 1.95, "cell's_moment_μB": 0, "lowest_empty_level": {"over_the_film's_valence_edge_eV": -0.53, "share_on_the_guest": 0.72}}}}, "+4": {"mean_from_its_crystal_eV": {"r²SCAN+rVV10": 2.41, "PBEsol": 2.12}, "mean_from_the_free_atom_eV": {"r²SCAN+rVV10": -2.46, "PBEsol": -3.71, "HSE06": -2.33, "DD-PBE0": -2.31}, "r²SCAN_lowest_sites": {"cell 1": {"from_its_crystal_eV": 2.91, "charge_correction_in_that_eV": 3.13, "film's_bonds_changed": {"broken": {"Si–C": 1, "Si–N": 2}, "made": {"Si–C": 2, "Si–N": 2}}, "neighbours_Å": "N 1.87, N 1.93, N 2.06, N 2.27, N 2.62, N 2.70", "guest's_Bader_charge_e": 2.08, "cell's_moment_μB": 0, "lowest_empty_level": {"over_the_film's_valence_edge_eV": -1.16, "share_on_the_guest": 0.76}}, "cell 2": {"charge_correction_in_that_eV": 3.59, "film's_bonds_changed": {"broken": {"Si–C": 1, "B–C": 1, "B–N": 1}, "made": {"B–N": 2, "C–N": 1}}, "neighbours_Å": "N 2.10, N 2.19, N 2.22, N 2.25, N 2.30, B 2.37, N 2.71, N 2.81", "guest's_Bader_charge_e": 1.62, "cell's_moment_μB": 2.0, "guest's_Hirshfeld_moment_μB": 1.32, "highest_filled_level": {"over_the_film's_valence_edge_eV": -0.89, "share_on_the_guest": 0.75}, "lowest_empty_level": {"over_the_film's_valence_edge_eV": -0.07, "share_on_the_guest": 0.21}}, "cell 3": {"from_its_crystal_eV": 2.27, "charge_correction_in_that_eV": 3.46, "film's_bonds_changed": {"broken": {"B–N": 3}, "made": {"B–N": 2}}, "neighbours_Å": "N 1.78, N 1.91, N 2.11, N 2.17, N 2.71", "guest's_Bader_charge_e": 2.07, "cell's_moment_μB": 0, "lowest_empty_level": {"over_the_film's_valence_edge_eV": -0.33, "share_on_the_guest": 0.73}}}}}, "charges_with_no_value": {"+3": "In r²SCAN a hole lies in the film, or in a new bond between its anions, in most or all of the cells."}, "doubts": ["Some of these results are doubtful; see the notes after them."], "notes_on_the_results": {"doubts": ["No lower charge than the stablest was tried.", "At charge 0 in cell 1, the guest binds to or undoes a flaw of the cell's own (C with 3 bonds, N with 4 bonds, Si with 3 bonds, Si with 5 bonds), which may hold some of the charge, and may be rarer in a real film.", "At charge 0 in cell 2, the guest binds to or undoes a flaw of the cell's own (N with 2 bonds), which may hold some of the charge, and may be rarer in a real film.", "At charge 0 in cell 2, the film ends 1.72 eV lower in r²SCAN once the guest is taken out again, and that gain isn't counted.", "At charge 0 in cell 3, the guest binds to or undoes a flaw of the cell's own (N with 4 bonds), which may hold some of the charge, and may be rarer in a real film.", "At charge +1 in cell 1, the guest binds to or undoes a flaw of the cell's own (C with 3 bonds, N with 4 bonds, Si with 3 bonds, Si with 5 bonds), which may hold some of the charge, and may be rarer in a real film.", "At charge +1 in cell 2, the guest binds to or undoes a flaw of the cell's own (N with 2 bonds), which may hold some of the charge, and may be rarer in a real film.", "At charge +1 in cell 2, the film ends 1.72 eV lower in r²SCAN once the guest is taken out again, and that gain isn't counted.", "At charge +1 in cell 3, the guest binds to or undoes a flaw of the cell's own (N with 4 bonds), which may hold some of the charge, and may be rarer in a real film.", "At charge +1, the cells' sites rank quite differently in PBEsol than in r²SCAN, so the mean there is probably too high, and its levels unsure.", "At charge +2 in cell 1, the guest binds to or undoes a flaw of the cell's own (C with 3 bonds, N with 4 bonds, Si with 3 bonds, Si with 5 bonds), which may hold some of the charge, and may be rarer in a real film.", "At charge +2 in cell 2, in PBEsol, a hole lies in the film, or in a new bond between its anions.", "At charge +2 in cell 2, in r²SCAN, r²SCAN+rVV10, HSE06 and DD-PBE0, much of the spin lies in the film, away from the guest.", "At charge +2 in cell 2, the state in PBEsol, HSE06 and DD-PBE0 has a moment of about 0 μB, but the structure was found with 2.", "At charge +2 in cell 2, the program questions the state or energy in HSE06 and DD-PBE0 (cancelled_moments).", "At charge +2 in cell 2, the guest binds to or undoes a flaw of the cell's own (N with 2 bonds), which may hold some of the charge, and may be rarer in a real film.", "At charge +2 in cell 2, the film ends 1.72 eV lower in r²SCAN once the guest is taken out again, and that gain isn't counted.", "At charge +2 in cell 3, the guest binds to or undoes a flaw of the cell's own (N with 4 bonds), which may hold some of the charge, and may be rarer in a real film.", "At charge +2, the cells' sites rank quite differently in PBEsol and DD-PBE0 than in r²SCAN, so the mean there is probably too high, and its levels unsure.", "At charge +4 in cell 1, the guest binds to or undoes a flaw of the cell's own (C with 3 bonds, N with 4 bonds, Si with 3 bonds, Si with 5 bonds), which may hold some of the charge, and may be rarer in a real film.", "At charge +4 in cell 2, the state in r²SCAN, r²SCAN+rVV10, HSE06 and DD-PBE0 has a moment of about 2 μB, but the structure was found with 0.", "At charge +4 in cell 2, the guest binds to or undoes a flaw of the cell's own (N with 2 bonds), which may hold some of the charge, and may be rarer in a real film.", "At charge +4 in cell 2, a site that was lower only by the film's own settling was passed over.", "At charge +4 in cell 2, the film ends 0.77 eV lower in r²SCAN once the guest is taken out again, and that gain isn't counted.", "At charge +4 in cell 3, the guest binds to or undoes a flaw of the cell's own (B with 4 bonds), which may hold some of the charge, and may be rarer in a real film.", "At charge +4, the cells' sites rank quite differently in HSE06 and DD-PBE0 than in r²SCAN, so the mean there is probably too high, and its levels unsure."]}, "run_times": ["the guest's starting places, by geometry alone, 3 runs: 9 to 10 s each on 4 vCPUs (AMD EPYC 9755).", "relaxations with a learned potential, and not DFT, 30 runs (125 atoms): 5 to 32 s each on one shared H100.", "relaxations at each charge, in r²SCAN at the searches' cutoff, in our DFT code, 3 runs (125 atoms): 225 to 271 s each on one H100.", "relaxations at each charge, in r²SCAN at the searches' cutoff, in our DFT code, 4 runs (125 atoms): 882 to 2,257 s each on 4 vCPUs (AMD EPYC 9755).", "single points in r²SCAN, then r²SCAN+rVV10, then PBEsol, with the search for lower states, in our DFT code, 18 runs (124 to 125 atoms): 41 to 602 s each on 8 vCPUs (AMD EPYC, AMD EPYC 9755).", "single points in HSE06, then DD-PBE0, with the search for lower states, in our DFT code, 3 runs (124 atoms): 13 to 15 s each on one H200.", "relaxations of the film with the guest taken out, in r²SCAN at the searches' cutoff, in our DFT code, 9 runs (124 atoms): 55 to 696 s each on 4 vCPUs (AMD EPYC, AMD EPYC 9755).", "single points in r²SCAN, with the search for lower states, in our DFT code, 9 runs (124 atoms): 47 to 778 s each on 8 vCPUs (AMD EPYC 9755).", "single points in HSE06, then DD-PBE0, with the search for lower states, in our DFT code, 15 runs (125 atoms): 19 to 56 s each on one H100.", "the free atom in r²SCAN, in our DFT code (1 atoms): 245 s on 8 vCPUs (AMD EPYC).", "the free atom in r²SCAN+rVV10, in our DFT code (1 atoms): 95 s on 8 vCPUs (AMD EPYC).", "the free atom in PBEsol, in our DFT code (1 atoms): 60 s on 8 vCPUs (AMD EPYC).", "the free atom in HSE06, in our DFT code (1 atoms): 80 s on 8 vCPUs (AMD EPYC).", "the free atom in DD-PBE0, in our DFT code (1 atoms): 128 s on 8 vCPUs (AMD EPYC 9755).", "the guest's own crystal, relaxed in r²SCAN, in our DFT code (2 atoms): 14 s on 8 vCPUs (AMD EPYC).", "the guest's own crystal, relaxed in r²SCAN+rVV10, in our DFT code (2 atoms): 18 s on 8 vCPUs (AMD EPYC).", "the guest's own crystal, relaxed in PBEsol, in our DFT code (2 atoms): 10 s on 8 vCPUs (AMD EPYC)."]}